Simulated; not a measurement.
{"series": "Sn on Te's site in different crystals", "what_changes": "the host, in order of its band gap", "about": "These values are gathered from the members' own records, and the series may have further members that aren't given here. A pair of members is compared in the methods that have both. The methods disagree on it if two put it in opposite orders, each by more than any stated margin, and it's otherwise too close to tell if one is within that margin. Signs are counted likewise. A percentage is null where the mean size is within the margin. Agreement between methods doesn't show that they're right.", "quantities": [{"quantity": "the donor level, at which it stops being positive, in eV below the conduction-band bottom", "methods_and_checks": ["Each member is one guest atom in a supercell at one k-point, corrected for the cell's size, and usually by a larger cell in r²SCAN, which in narrow gaps has four. With VASP its structures were searched for in PBEsol and relaxed in r²SCAN, with rVV10 where that is named. The hybrids HSE06 and DD-RSH-CAM, in our DFT code, start mainly from those and from each other's, and r²SCAN's levels are set against HSE06's band edges, so the three aren't independent. Spin–orbit coupling is left out. Where an element has several sites, members may be on different ones. A value that isn't settled is left out, and the members' own records have further doubts. On 104 measured levels r²SCAN was 14% of the gap off on average, which passed our mark. It missed on 3d metals on a site and in Ge. On 105 measured levels HSE06 was 13% of the gap off on average, which passed our mark. It missed on 3d metals on a site, on interstitials and in Ge. On 98 measured levels DD-RSH-CAM was 16% of the gap off on average, which passed our mark. It missed on 3d metals on a site, on interstitials, in Ge, on single acceptors, on interstitial hydrogen and on 3d metals. The tests of the method as it's run here weren't blind: the calculation, and our rules for which values count, were refined after results on those cases had been seen, though nothing was fitted to them. In earlier blind tests against measurement, all three passed our mark on hydrogen and missed it on single donors, and r²SCAN passed it on 3d metals and missed it on single acceptors. A level in the gap is never negative, so the tally of signs says nothing here."], "members": [{"member": "Sb2Te3 (R-3m)", "note": "None is counted, though there may be one, in each method."}, {"member": "Te (P3_121)", "note": "None is counted, though there may be one, in each method."}, {"member": "BiSbTe3 (P2/m)", "note": "It is (+2/0) in HSE06 and DD-RSH-CAM. It isn't settled in r²SCAN+rVV10.", "HSE06": 0.47, "DD-RSH-CAM": 0.43}, {"member": "GeTe (R3m)", "note": "None was found in each method."}, {"member": "As2Te3 (C2/m)", "note": "None is counted, though there may be one, in r²SCAN+rVV10 and HSE06. It isn't settled in DD-RSH-CAM."}, {"member": "Bi3SbTe6 (R-3m)", "note": "It is (+4/0) in each method.", "r²SCAN+rVV10": 0.5, "HSE06": 0.47, "DD-RSH-CAM": 0.45}, {"member": "Bi2Te3 (R-3m)", "note": "It is (+4/0) in HSE06. None is counted, though there may be one, in r²SCAN+rVV10 and DD-RSH-CAM.", "HSE06": 0.57}, {"member": "MoTe2 (P6_3/mmc)", "note": "None was found in each method."}, {"member": "CdTe (F-43m)", "note": "It is (+2/0) in each method.", "r²SCAN+rVV10": 1.1, "HSE06": 1.01, "DD-RSH-CAM": 1.18}, {"member": "ZnTe (F-43m)", "r²SCAN+rVV10": 1.94, "HSE06": 1.89, "DD-RSH-CAM": 2.22}, {"member": "Mg3CdTe4 (P-43m)", "note": "It is (+2/0) in each method.", "r²SCAN+rVV10": 1.82, "HSE06": 1.75, "DD-RSH-CAM": 2.05}, {"member": "TeO2 (P4_12_12)", "note": "None is counted, though there may be one, in each method."}], "agreement": {"margin": 0.05, "all methods": {"on_each_member's_sign": {"agree": 5, "disagree": 0}, "on_each_pair's_order": {"agree": 9, "disagree": 0, "too_close_to_tell": 1}}, "DD-RSH-CAM against HSE06": {"on_each_member's_sign": {"agree": 5, "disagree": 0}, "on_each_pair's_order": {"agree": 9, "disagree": 0, "too_close_to_tell": 1}, "mean_difference": 0.148, "mean_absolute_difference_as_percent_of_the_mean_size": 15.4, "mean_absolute_difference_in_changes_between_members_as_percent_of_their_mean_size": 25.7}, "r²SCAN+rVV10 against HSE06": {"on_each_member's_sign": {"agree": 4, "disagree": 0}, "on_each_pair's_order": {"agree": 6, "disagree": 0}, "mean_difference": 0.06, "mean_absolute_difference_as_percent_of_the_mean_size": 4.7, "mean_absolute_difference_in_changes_between_members_as_percent_of_their_mean_size": 4.0}}}, {"quantity": "the acceptor level, at which it turns negative, in eV above the valence-band top", "methods_and_checks": ["Each member is one guest atom in a supercell at one k-point, corrected for the cell's size, and usually by a larger cell in r²SCAN, which in narrow gaps has four. With VASP its structures were searched for in PBEsol and relaxed in r²SCAN, with rVV10 where that is named. The hybrids HSE06 and DD-RSH-CAM, in our DFT code, start mainly from those and from each other's, and r²SCAN's levels are set against HSE06's band edges, so the three aren't independent. Spin–orbit coupling is left out. Where an element has several sites, members may be on different ones. A value that isn't settled is left out, and the members' own records have further doubts. On 104 measured levels r²SCAN was 14% of the gap off on average, which passed our mark. It missed on 3d metals on a site and in Ge. On 105 measured levels HSE06 was 13% of the gap off on average, which passed our mark. It missed on 3d metals on a site, on interstitials and in Ge. On 98 measured levels DD-RSH-CAM was 16% of the gap off on average, which passed our mark. It missed on 3d metals on a site, on interstitials, in Ge, on single acceptors, on interstitial hydrogen and on 3d metals. The tests of the method as it's run here weren't blind: the calculation, and our rules for which values count, were refined after results on those cases had been seen, though nothing was fitted to them. In earlier blind tests against measurement, all three passed our mark on hydrogen and missed it on single donors, and r²SCAN passed it on 3d metals and missed it on single acceptors. A level in the gap is never negative, so the tally of signs says nothing here."], "members": [{"member": "Sb2Te3 (R-3m)", "note": "A hydrogen-like model gives it in r²SCAN+rVV10 and DD-RSH-CAM. A spread carrier makes it less sure in HSE06.", "r²SCAN+rVV10": 0.0, "HSE06": 0.0, "DD-RSH-CAM": 0.0}, {"member": "Te (P3_121)", "note": "A spread carrier makes it less sure in HSE06. It isn't settled in r²SCAN+rVV10 and DD-RSH-CAM.", "HSE06": 0.1}, {"member": "BiSbTe3 (P2/m)", "note": "It is (0/−2) in HSE06 and DD-RSH-CAM. It isn't settled in r²SCAN+rVV10.", "HSE06": 0.22, "DD-RSH-CAM": 0.09}, {"member": "GeTe (R3m)", "note": "A hydrogen-like model gives it in r²SCAN+rVV10 and DD-RSH-CAM. A spread carrier makes it less sure in HSE06.", "r²SCAN+rVV10": 0.0, "HSE06": 0.03, "DD-RSH-CAM": 0.0}, {"member": "As2Te3 (C2/m)", "note": "It is (0/−2) in r²SCAN+rVV10 and HSE06. It isn't settled in DD-RSH-CAM.", "r²SCAN+rVV10": 0.47, "HSE06": 0.51}, {"member": "Bi3SbTe6 (R-3m)", "note": "It is (0/−2) in each method.", "r²SCAN+rVV10": 0.26, "HSE06": 0.31, "DD-RSH-CAM": 0.18}, {"member": "Bi2Te3 (R-3m)", "note": "It isn't settled in DD-RSH-CAM.", "r²SCAN+rVV10": 0.37, "HSE06": 0.49}, {"member": "MoTe2 (P6_3/mmc)", "r²SCAN+rVV10": 0.61, "HSE06": 0.63, "DD-RSH-CAM": 0.62}, {"member": "CdTe (F-43m)", "note": "It isn't settled in r²SCAN+rVV10.", "HSE06": 0.94, "DD-RSH-CAM": 1.16}, {"member": "ZnTe (F-43m)", "r²SCAN+rVV10": 0.96, "HSE06": 0.97, "DD-RSH-CAM": 1.21}, {"member": "Mg3CdTe4 (P-43m)", "r²SCAN+rVV10": 1.73, "HSE06": 1.7, "DD-RSH-CAM": 2.03}, {"member": "TeO2 (P4_12_12)", "note": "It is (0/−2) in HSE06 and DD-RSH-CAM.", "r²SCAN": 2.36, "HSE06": 2.34, "DD-RSH-CAM": 2.74}], "agreement": {"margin": 0.05, "all methods": {"on_each_member's_sign": {"agree": 9, "disagree": 0, "too_close_to_tell": 2}, "on_each_pair's_order": {"agree": 46, "disagree": 0, "too_close_to_tell": 3}}, "DD-RSH-CAM against HSE06": {"on_each_member's_sign": {"agree": 7, "disagree": 0, "too_close_to_tell": 2}, "on_each_pair's_order": {"agree": 34, "disagree": 0, "too_close_to_tell": 2}, "mean_difference": 0.0989, "mean_absolute_difference_as_percent_of_the_mean_size": 20.9, "mean_absolute_difference_in_changes_between_members_as_percent_of_their_mean_size": 25.9}, "r²SCAN+rVV10 against HSE06": {"on_each_member's_sign": {"agree": 6, "disagree": 0, "too_close_to_tell": 2}, "on_each_pair's_order": {"agree": 26, "disagree": 0, "too_close_to_tell": 2}, "mean_difference": -0.03, "mean_absolute_difference_as_percent_of_the_mean_size": 6.5, "mean_absolute_difference_in_changes_between_members_as_percent_of_their_mean_size": 8.0}}}, {"quantity": "formation energy from the elements at 0 K, with the Fermi level in mid-gap, in eV", "methods_and_checks": ["The guest comes from its element at 0 K, and any atom that it replaces returns to its own, so no compound limits their chemical potentials. The Fermi level is in the middle of HSE06's gap, and each method has its own lowest charge there. The elements have r²SCAN's structures and magnetic orders in each method, but for weak moments and moves worth under 0.05 eV, and any change that r²SCAN found in a larger supercell is added in each. Unless it's noted otherwise, the r²SCAN and rev-vdW-DF2 values are VASP's, shifted by our DFT code's difference from it on single points in r²SCAN. The HSE06 value comes from the same code and supercells as its levels, with no dispersion forces. The rev-vdW-DF2 value comes from single points in VASP on r²SCAN's structures and spins, at each charge within 0.5 eV of the lowest in r²SCAN. HSE06's and rev-vdW-DF2's formation energies haven't been checked against measurements."], "members": [{"member": "Sb2Te3 (R-3m)", "r²SCAN+rVV10": 0.58, "HSE06": 0.56, "rev-vdW-DF2": 0.39}, {"member": "Te (P3_121)", "r²SCAN+rVV10": 0.26, "HSE06": 0.31, "rev-vdW-DF2": 0.21}, {"member": "BiSbTe3 (P2/m)", "r²SCAN+rVV10": 1.1, "HSE06": 1.08, "rev-vdW-DF2": 0.85}, {"member": "GeTe (R3m)", "r²SCAN+rVV10": 0.82, "HSE06": 0.92, "rev-vdW-DF2": 0.74}, {"member": "As2Te3 (C2/m)", "r²SCAN+rVV10": 0.98, "HSE06": 0.9, "rev-vdW-DF2": 0.89}, {"member": "Bi3SbTe6 (R-3m)", "r²SCAN+rVV10": 1.36, "HSE06": 1.35, "rev-vdW-DF2": 1.1}, {"member": "Bi2Te3 (R-3m)", "note": "The charge in mid-gap is −1 in r²SCAN+rVV10, 0 in HSE06, −1 in rev-vdW-DF2.", "r²SCAN+rVV10": 1.45, "HSE06": 1.4, "rev-vdW-DF2": 1.18}, {"member": "MoTe2 (P6_3/mmc)", "r²SCAN+rVV10": 2.05, "HSE06": 1.99, "rev-vdW-DF2": 1.84}, {"member": "CdTe (F-43m)", "r²SCAN+rVV10": 3.0, "HSE06": 3.21, "rev-vdW-DF2": 2.63}, {"member": "ZnTe (F-43m)", "r²SCAN+rVV10": 2.81, "HSE06": 3.1, "rev-vdW-DF2": 2.44}, {"member": "Mg3CdTe4 (P-43m)", "r²SCAN+rVV10": 3.63, "HSE06": 3.76, "rev-vdW-DF2": 3.34}, {"member": "TeO2 (P4_12_12)", "r²SCAN": -0.56, "HSE06": -0.41, "rev-vdW-DF2": -0.5}], "agreement": {"margin": 0.1, "all methods": {"on_each_member's_sign": {"agree": 12, "disagree": 0}, "on_each_pair's_order": {"agree": 63, "disagree": 0, "too_close_to_tell": 3}}, "rev-vdW-DF2 against HSE06": {"on_each_member's_sign": {"agree": 12, "disagree": 0}, "on_each_pair's_order": {"agree": 63, "disagree": 0, "too_close_to_tell": 3}, "mean_difference": -0.255, "mean_absolute_difference_as_percent_of_the_mean_size": 16.1, "mean_absolute_difference_in_changes_between_members_as_percent_of_their_mean_size": 15.0}, "r²SCAN+rVV10 against HSE06": {"on_each_member's_sign": {"agree": 11, "disagree": 0}, "on_each_pair's_order": {"agree": 53, "disagree": 0, "too_close_to_tell": 2}, "mean_difference": -0.0491, "mean_absolute_difference_as_percent_of_the_mean_size": 5.5, "mean_absolute_difference_in_changes_between_members_as_percent_of_their_mean_size": 10.2}}}]}